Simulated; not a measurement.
{"series": "Ions by the loss of OSiH3 from GaMeₙ(OSiH3), in the gas", "what_changes": "the number of Me ligands, n", "about": "These values are gathered from the members' own records, and the series may have further members that aren't given here. A pair of members is compared in the methods that have both. The methods disagree on it if two put it in opposite orders, each by more than any stated margin, and it's otherwise too close to tell if one is within that margin. Signs are counted likewise. A percentage is null where the mean size is within the margin. Agreement between methods doesn't show that they're right.", "quantities": [{"quantity": "the threshold at 0 K of dissociative attachment, with the electron on what is lost, in eV", "methods_and_checks": ["A threshold is the least energy that an electron has to bring for the parts at rest, with no barrier or resonance calculated, and a negative one means that the step gives out energy. Single points in PySCF, in a triple-zeta basis with diffuse functions (quadruple zeta for CCSD(T)), on ωB97X-D3(BJ) structures, with a shared spin–orbit shift and, unless the value is vertical, zero-point energy. A member may never have been made. Each ion has the lowest form that any start reached. Other isomers weren't searched for, and may lie lower. Thresholds of attachment aren't checked against measurements."], "members": [{"member": "e⁻ + Ga(OSiH3) → Ga + SiH3O⁻", "ωB97M-V": 1.82, "PBE0-D3(BJ)": 1.81, "r²SCAN-D4": 1.82, "B2GP-PLYP-D3(BJ)": 1.95, "CCSD(T)": 1.85}, {"member": "e⁻ + GaMe(OSiH3) → GaMe + SiH3O⁻", "ωB97M-V": -0.11, "PBE0-D3(BJ)": 0.04, "r²SCAN-D4": 0.12, "B2GP-PLYP-D3(BJ)": 0.07, "CCSD(T)": -0.06}, {"member": "e⁻ + GaMe2(OSiH3) → GaMe2 + SiH3O⁻", "ωB97M-V": 1.71, "PBE0-D3(BJ)": 1.67, "r²SCAN-D4": 1.63, "B2GP-PLYP-D3(BJ)": 1.82, "CCSD(T)": 1.81}], "agreement": {"margin": 0.05, "all methods": {"on_each_member's_sign": {"agree": 2, "disagree": 1}, "on_each_pair's_order": {"agree": 2, "disagree": 0, "too_close_to_tell": 1}}, "PBE0-D3(BJ) against ωB97M-V": {"on_each_member's_sign": {"agree": 2, "disagree": 0, "too_close_to_tell": 1}, "on_each_pair's_order": {"agree": 3, "disagree": 0}, "mean_difference": 0.0333, "mean_absolute_difference_as_percent_of_the_mean_size": 5.5, "mean_absolute_difference_in_changes_between_members_as_percent_of_their_mean_size": 9.8}, "r²SCAN-D4 against ωB97M-V": {"on_each_member's_sign": {"agree": 2, "disagree": 1}, "on_each_pair's_order": {"agree": 3, "disagree": 0}, "mean_difference": 0.05, "mean_absolute_difference_as_percent_of_the_mean_size": 8.5, "mean_absolute_difference_in_changes_between_members_as_percent_of_their_mean_size": 16.1}, "B2GP-PLYP-D3(BJ) against ωB97M-V": {"on_each_member's_sign": {"agree": 2, "disagree": 1}, "on_each_pair's_order": {"agree": 3, "disagree": 0}, "mean_difference": 0.14, "mean_absolute_difference_as_percent_of_the_mean_size": 11.5, "mean_absolute_difference_in_changes_between_members_as_percent_of_their_mean_size": 3.6}, "CCSD(T) against ωB97M-V": {"on_each_member's_sign": {"agree": 3, "disagree": 0}, "on_each_pair's_order": {"agree": 2, "disagree": 0, "too_close_to_tell": 1}, "mean_difference": 0.06, "mean_absolute_difference_as_percent_of_the_mean_size": 4.9, "mean_absolute_difference_in_changes_between_members_as_percent_of_their_mean_size": 3.6}}}, {"quantity": "the threshold at 0 K of dissociative ionisation, in eV", "methods_and_checks": ["A threshold is the least energy that an electron has to bring for the parts at rest, with no barrier or resonance calculated, and a negative one means that the step gives out energy. Single points in PySCF, in a triple-zeta basis with diffuse functions (quadruple zeta for CCSD(T)), on ωB97X-D3(BJ) structures, with a shared spin–orbit shift and, unless the value is vertical, zero-point energy. A member may never have been made. Each ion has the lowest form that any start reached. Other isomers weren't searched for, and may lie lower. The check that follows covers only the members that are marked as within it. On 16 measured thresholds of dissociative ionisation (of halomethanes, three hydrides and three carbonyls), ωB97M-V is off by a mean of 0.25 eV (2.1%), which passes the limit of 3% that was set beforehand, as do its trends."], "members": [{"member": "e⁻ + Ga(OSiH3) → Ga⁺ + SiH3O + 2 e⁻", "ωB97M-V": 10.9, "PBE0-D3(BJ)": 10.9, "r²SCAN-D4": 11.06, "B2GP-PLYP-D3(BJ)": 11.1, "CCSD(T)": 11.09}, {"member": "e⁻ + GaMe(OSiH3) → GaMe⁺ + SiH3O + 2 e⁻", "ωB97M-V": 10.87, "PBE0-D3(BJ)": 10.81, "r²SCAN-D4": 10.93, "B2GP-PLYP-D3(BJ)": 11.03, "CCSD(T)": 11.09}, {"member": "e⁻ + GaMe2(OSiH3) → GaMe2⁺ + SiH3O + 2 e⁻", "ωB97M-V": 10.76, "PBE0-D3(BJ)": 10.64, "r²SCAN-D4": 10.72, "B2GP-PLYP-D3(BJ)": 10.89, "CCSD(T)": 11.03}], "agreement": {"margin": 0.05, "all methods": {"on_each_member's_sign": {"agree": 3, "disagree": 0}, "on_each_pair's_order": {"agree": 2, "disagree": 0, "too_close_to_tell": 1}}, "PBE0-D3(BJ) against ωB97M-V": {"on_each_member's_sign": {"agree": 3, "disagree": 0}, "on_each_pair's_order": {"agree": 2, "disagree": 0, "too_close_to_tell": 1}, "mean_difference": -0.06, "mean_absolute_difference_as_percent_of_the_mean_size": 0.6, "mean_absolute_difference_in_changes_between_members_as_percent_of_their_mean_size": 85.7}, "r²SCAN-D4 against ωB97M-V": {"on_each_member's_sign": {"agree": 3, "disagree": 0}, "on_each_pair's_order": {"agree": 2, "disagree": 0, "too_close_to_tell": 1}, "mean_difference": 0.06, "mean_absolute_difference_as_percent_of_the_mean_size": 0.8, "mean_absolute_difference_in_changes_between_members_as_percent_of_their_mean_size": 142.9}, "B2GP-PLYP-D3(BJ) against ωB97M-V": {"on_each_member's_sign": {"agree": 3, "disagree": 0}, "on_each_pair's_order": {"agree": 2, "disagree": 0, "too_close_to_tell": 1}, "mean_difference": 0.163, "mean_absolute_difference_as_percent_of_the_mean_size": 1.5, "mean_absolute_difference_in_changes_between_members_as_percent_of_their_mean_size": 50.0}, "CCSD(T) against ωB97M-V": {"on_each_member's_sign": {"agree": 3, "disagree": 0}, "on_each_pair's_order": {"agree": 2, "disagree": 0, "too_close_to_tell": 1}, "mean_difference": 0.227, "mean_absolute_difference_as_percent_of_the_mean_size": 2.1, "mean_absolute_difference_in_changes_between_members_as_percent_of_their_mean_size": 57.1}}}, {"quantity": "the threshold at 0 K of dissociative attachment, with the electron on what remains, in eV", "methods_and_checks": ["A threshold is the least energy that an electron has to bring for the parts at rest, with no barrier or resonance calculated, and a negative one means that the step gives out energy. Single points in PySCF, in a triple-zeta basis with diffuse functions (quadruple zeta for CCSD(T)), on ωB97X-D3(BJ) structures, with a shared spin–orbit shift and, unless the value is vertical, zero-point energy. A member may never have been made. Each ion has the lowest form that any start reached. Other isomers weren't searched for, and may lie lower. Thresholds of attachment aren't checked against measurements."], "members": [{"member": "e⁻ + Ga(OSiH3) → Ga⁻ + SiH3O", "note": "One determinant may give only part of the spin–orbit lowering of the free Ga⁻, so thresholds that produce it may be too high.", "ωB97M-V": 4.81, "PBE0-D3(BJ)": 4.53, "r²SCAN-D4": 4.48, "B2GP-PLYP-D3(BJ)": 4.98, "CCSD(T)": 4.86}, {"member": "e⁻ + GaMe2(OSiH3) → GaMe2⁻ + SiH3O", "ωB97M-V": 3.9, "PBE0-D3(BJ)": 3.84, "r²SCAN-D4": 3.83, "B2GP-PLYP-D3(BJ)": 4.09, "CCSD(T)": 4.03}], "agreement": {"margin": 0.05, "all methods": {"on_each_member's_sign": {"agree": 2, "disagree": 0}, "on_each_pair's_order": {"agree": 1, "disagree": 0}}, "PBE0-D3(BJ) against ωB97M-V": {"on_each_member's_sign": {"agree": 2, "disagree": 0}, "on_each_pair's_order": {"agree": 1, "disagree": 0}, "mean_difference": -0.17, "mean_absolute_difference_as_percent_of_the_mean_size": 3.9, "mean_absolute_difference_in_changes_between_members_as_percent_of_their_mean_size": 24.2}, "r²SCAN-D4 against ωB97M-V": {"on_each_member's_sign": {"agree": 2, "disagree": 0}, "on_each_pair's_order": {"agree": 1, "disagree": 0}, "mean_difference": -0.2, "mean_absolute_difference_as_percent_of_the_mean_size": 4.6, "mean_absolute_difference_in_changes_between_members_as_percent_of_their_mean_size": 28.6}, "B2GP-PLYP-D3(BJ) against ωB97M-V": {"on_each_member's_sign": {"agree": 2, "disagree": 0}, "on_each_pair's_order": {"agree": 1, "disagree": 0}, "mean_difference": 0.18, "mean_absolute_difference_as_percent_of_the_mean_size": 4.1, "mean_absolute_difference_in_changes_between_members_as_percent_of_their_mean_size": 2.2}, "CCSD(T) against ωB97M-V": {"on_each_member's_sign": {"agree": 2, "disagree": 0}, "on_each_pair's_order": {"agree": 1, "disagree": 0}, "mean_difference": 0.09, "mean_absolute_difference_as_percent_of_the_mean_size": 2.1, "mean_absolute_difference_in_changes_between_members_as_percent_of_their_mean_size": 8.8}}}]}